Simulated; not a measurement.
{"molecule": "OsH4", "what": "The cross section and rate for the ionisation of osmium tetrahydride by electrons, with its polarisability, in the gas", "formula": "H4Os", "about": "Each species is calculated as one molecule in vacuum, in its lowest form found. Molecules are chosen to fill series, and some have never been made.", "series": ["The ions of MH4, in the gas", "The ions of OsX4, in the gas", "The ions of OsHₙ, in the gas"], "method": {"structure": "The lowest form found of the neutral, a singlet, from starts that the learned potential OrbMol-v2 proposed. It was relaxed in ωB97X-D3(BJ), in PySCF.", "cross_section": "The binary-encounter-Bethe (BEB) model of Kim and Rudd (Phys. Rev. A 50, 3954), a formula with no fitted constant, on the binding and kinetic energies of Hartree–Fock orbitals from PySCF 2.15.1. Those are in def2-TZVP. The level with the largest share (100%) of the orbital that ωB97X-D3(BJ)'s ion lacks is moved to ωB97M-V's vertical ionisation energy, as is any that lies above that, and the others keep Hartree–Fock's energies, which are often too deep. The rates depend strongly on those levels, so they're rougher than the peak. It's the total over all the ions that a collision gives, but leaves out excitation followed by autoionisation. Orbitals of like energies are listed together. Atoms beyond Ne have that basis uncontracted, and SBKJC core potentials, after Huo and Kim (Chem. Phys. Lett. 319, 576). Ionisation from those cores is left out.", "on_G₀W₀'s_levels": "The same sum, on ωB97X-D3(BJ)'s orbitals in that basis, with their binding energies from PySCF's G₀W₀ (density-fitted, by analytic continuation), and with no level moved. Each estimates a band of the photoelectron spectrum, without spin–orbit coupling, though beyond about 20 eV a real band often breaks up into satellites. Levels that DFT puts deeper than 40 eV only keep DFT's energies, and are marked so. A level's make-up is Löwdin's, in the free atoms' orbitals.", "dipole_and_polarisability": "ωB97M-V without its VV10 term, in PySCF, with all electrons in x2c-TZVPPall and diffuse functions. The polarisability is the electronic part alone, from the dipole in small static fields."}, "checks_against_measurements": ["On 1 measured peak cross section of a transition metal's compound, BEB on Hartree–Fock's levels is off by 0.30 Å² (2.0%), but that is too few to judge. BEB on G₀W₀'s levels is off by 9.7%.", "The rates, and the cross sections away from the peak, aren't checked.", "On 23 measured first photoelectron bands of transition metals' compounds (mostly closed shells), G₀W₀ is off by a mean of 0.25 eV (2.6%) and at most 0.7 eV, which passes the limit of 5% that was set beforehand. Their deeper levels aren't checked.", "On 16 measured polarisabilities (of hydrides, halides, three metallocenes and OsO4), ωB97M-V is off by a mean of 0.31 Å³ (3.6%), which passes the limit of 6% that was set beforehand, as do its trends. It had no case like this one, so this counts as unchecked."], "vertical_ionisation_energy_eV": {"ωB97M-V": 9.17, "PBE0-D3(BJ)": 9.12, "r²SCAN-D4": 9.11, "B2GP-PLYP-D3(BJ)": 9.19, "CCSD(T)": 9.2}, "Hartree–Fock_orbitals_[binding_eV,kinetic_eV,electrons]": [[11.1, 53.3, 4, "moved to the ionisation energy"], [13.4, 29.6, 6], [14.1, 15.7, 2], [62.5, 56.2, 6], [107.5, 42.6, 2]], "BEB_cross_section_Å²": {"10 eV": 0.189, "12 eV": 0.667, "15 eV": 1.7, "20 eV": 3.82, "30 eV": 6.34, "50 eV": 7.99, "70 eV": 8.18, "100 eV": 7.82, "200 eV": 6.12, "500 eV": 3.57, "1000 eV": 2.16}, "its_peak": {"eV": 67, "Å²": 8.19}, "BEB_rate_coefficient_for_Maxwellian_electrons_m³_per_s": {"kT = 2 eV": {"value": 3.4e-16, "with_the_methods'_highest_and_lowest_ionisation_energies": [3.3e-16, 3.5e-16]}, "kT = 3 eV": {"value": 2.4e-15, "with_the_methods'_highest_and_lowest_ionisation_energies": [2.4e-15, 2.5e-15]}, "kT = 5 eV": {"value": 1.4e-14, "with_the_methods'_highest_and_lowest_ionisation_energies": [1.4e-14, 1.4e-14]}, "kT = 10 eV": {"value": 6.5e-14, "with_the_methods'_highest_and_lowest_ionisation_energies": [6.5e-14, 6.6e-14]}}, "on_G₀W₀'s_levels": {"G₀W₀_levels_[binding_eV,kinetic_eV,electrons,make-up]": [[9.0, 51.0, 4, "100% Os 5d"], [12.5, 31.6, 6, "52% H 1s, 46% Os 5d"], [13.5, 15.7, 2, "59% H 1s, 38% Os 6s"], [55.7, 56.5, 6, "98% Os 5p", "DFT's"], [96.3, 43.4, 2, "97% Os 5s", "DFT's"]], "BEB_cross_section_Å²": {"10 eV": 0.264, "12 eV": 0.784, "15 eV": 2.17, "20 eV": 4.44, "30 eV": 7.04, "50 eV": 8.68, "70 eV": 8.85, "100 eV": 8.42, "200 eV": 6.54, "500 eV": 3.8, "1000 eV": 2.29}, "its_peak": {"eV": 65, "Å²": 8.86}, "BEB_rate_coefficient_for_Maxwellian_electrons_m³_per_s": {"kT = 2 eV": 4.2e-16, "kT = 3 eV": 2.9e-15, "kT = 5 eV": 1.6e-14, "kT = 10 eV": 7.4e-14}, "agreement": "Its first level, at 8.95 eV, is 2% below ωB97M-V's vertical ionisation energy without its spin–orbit shift. Its peak is 8% above that on Hartree–Fock's levels, and its rate at kT = 3 eV is 22% above theirs."}, "in_ωB97M-V": {"dipole_moment_D": 0.0, "mean_polarisability_Å³": 6.52}, "atoms_in_ωB97X-D3(BJ)_Å": "Os 0.000 0.000 0.000; H -0.130 1.250 -0.970; H -0.824 0.275 1.329; H 1.528 -0.232 0.364; H -0.575 -1.292 -0.721", "run_times": ["ωB97X-D3(BJ) relaxations of a neutral species, with its vibrations, and its single points in four functionals and with spin–orbit coupling, and its ions at that structure, its Hartree–Fock orbitals and its dipole in small fields, in PySCF (5 atoms): 276 s on 4 vCPUs (AMD EPYC).", "a repeat of a neutral's Hartree–Fock orbitals, in PySCF (5 atoms): 8 s on 16 vCPUs (AMD EPYC).", "ωB97X-D3(BJ) single points of a neutral and its cation, with the neutral's Hartree–Fock orbitals and G0W0 levels, in PySCF (5 atoms): 12 s on 4 vCPUs (AMD EPYC)."]}